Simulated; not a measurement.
{"formula": "AgAu4Zn", "space_group": "C2/m", "property": "relaxed structure and formation energy", "method": {"name": "r²SCAN", "program": "dft", "known_error": "On alloys and other crystals with few anions or none in our tests, it missed measured formation enthalpies by 0.05 eV per atom and volumes by 1.5% on average. Its competing phases and elements may have used any of our builds. Put on one zero, their energies agreed within 0.13 meV per atom in nine of ten, but about one magnetic run in fifty ended in another state."}, "notes": ["A learned potential took the relaxation's first steps, and DFT finished it. No distortion of lower symmetry was looked for, except any that an order of spins or orbitals brings, so the crystal may be unstable against one.", "The values with spin–orbit coupling rest on a further run, with no atom moved. All the others leave it out.", "The hull is built from a list of measured and predicted phases of these elements, in the same method. Most of those were relaxed by a learned potential and then loosely by DFT, which in a few left the potential's cell as it was.", "In our tests the cohesive energies of 22 transition metals missed by 0.4 eV per atom on average, and a compound carries its elements' errors in proportion.", "The states at the Fermi level are averaged over about 0.1 eV.", "A label such as Au1 counts that element's sites, in the structure's order.", "The formation energy is relative to fcc Ag, fcc Au and hcp Zn.", "Our list of phases has no other structure of this formula, so none was compared."], "structure": {"cell": {"a": 4.944, "b": 8.824, "c": 4.909, "beta": 108.34}, "sites": [["Ag", "2a", 0, 0, 0], ["Au", "4g", 0, 0.339, 0], ["Au", "4h", 0, 0.1645, 0.5], ["Zn", "2d", 0, 0.5, 0.5]], "relaxed_in": "r²SCAN", "before_relaxation": {"source": "a calculated one from the Alexandria database", "space_group": "C2/m", "cell": {"a": 4.996, "b": 8.918, "c": 4.977, "beta": 109}, "sites": [["Ag", "2a", 0, 0, 0], ["Au", "4g", 0, 0.3388, 0], ["Au", "4h", 0, 0.165, 0.5], ["Zn", "2d", 0, 0.5, 0.5]]}}, "values": {"formation_energy_eV_per_atom": -0.098, "energy_above_hull_meV_per_atom": 28, "cohesive_energy_eV_per_atom": 3.1, "band_gap_eV": 0.0, "states_at_fermi_level_per_eV_per_atom": 0.26, "unenhanced_sommerfeld_coefficient_mJ_per_K2_per_mol_of_atoms": 0.62, "density_g_per_cm3": 15.7, "volume_Å3_per_atom": 16.94, "magnetic_order": "none", "formation_energy_with_spin_orbit_eV_per_atom": -0.1, "band_gap_with_spin_orbit_eV": 0.0, "states_at_fermi_level_with_spin_orbit_per_eV_per_atom": 0.27, "dimensions_of_bonding": 3, "is_polar": false, "nearest_neighbours_Å": {"Au–Zn": 2.84, "Ag–Au": 2.85}, "neighbours": {"Ag": "10 Au (8 at 2.85 and 2 at 2.99 Å) and 2 Zn at 2.88 Å [cuboctahedron]", "Au1": "2 Zn at 2.84 Å, 7 Au at 2.84 to 2.93 Å and 3 Ag (2 at 2.85 and 1 at 2.99 Å) [cuboctahedron]", "Au2": "2 Ag at 2.85 Å, 3 Zn (2 at 2.87 and 1 at 2.96 Å) and 7 Au (2 at 2.88 and 5 at 2.90 Å) [cuboctahedron]", "Zn": "10 Au (4 at 2.84, 4 at 2.87 and 2 at 2.96 Å) and 2 Ag at 2.88 Å [cuboctahedron]"}, "lowest_mixture_of_other_formulas": [{"formula": "Au3Zn", "space_group": "Cmce", "share_of_atoms": 0.667, "formation_energy_eV_per_atom": -0.149, "structure_is_from": "the Materials Project"}, {"formula": "AgAu", "space_group": "P4/mmm", "share_of_atoms": 0.333, "formation_energy_eV_per_atom": -0.079, "structure_is_by_analogy": true}], "energy_above_that_mixture_meV_per_atom": 28}, "notes_on_the_results": {"notes": ["No lower state came from starting with parallel spins."]}, "run_times": {"relaxation_and_ground_state": ["The learned potential PET-MAD, first guess at the structure, which DFT may not use (6 atoms): 14 s on 4 vCPUs (AMD EPYC).", "r²SCAN single point, 5 runs (6 atoms): from 9 s (96 k-points, spin-polarised) to 21 s (840 k-points) on 4 vCPUs (AMD EPYC), summing to 72 s.", "r²SCAN relaxation (6 atoms, 420 k-points, 5 steps): 10 s on 16 vCPUs (AMD EPYC).", "r²SCAN single point with band energies (6 atoms, 8×8×8 k-mesh, bands at 674 k-points): 12 s on 16 vCPUs (AMD EPYC).", "r²SCAN single point with density of states (6 atoms, 192 k-points, 1,536-point k-mesh for the density of states): 10 s on 16 vCPUs (AMD EPYC).", "r²SCAN+SOC single point with density of states (6 atoms, 192 k-points, 1,536-point k-mesh for the density of states): 29 s on 16 vCPUs (AMD EPYC).", "Together these used 22 vCPU-minutes."]}}